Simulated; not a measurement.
{"formula": "Ba3As2P4O16", "space_group": "C2/c", "property": "point defect", "of": {"defect": "interstitial As"}, "method": {"name": "HSE06 supercell at one k-point, with the atoms held where r²SCAN left them after a search in PBEsol, and corrected for its size", "program": "VASP 6.6.1, with our DFT code for the band gap and the permittivities, and pydefect 0.10.1 for the correction"}, "notes": ["Charges from +3 to −3 were calculated, in a supercell of 100 atoms whose images lie 11.2 Å apart. There, at one mean-value k-point, away from Γ, VASP relaxed 23 defect structures with PBEsol, and then, with r²SCAN, the best at each charge that the defect held. A relaxation stops, often at its first step in the second functional, once it is predicted to gain under 4 meV more in the first or 8 meV in the second, and that gain is counted. One that runs out of steps may have up to 50 meV left. The size correction (after Kumagai and Oba) uses a static permittivity of 7.0 to 10.0 by axis.", "The search stops at a charge of +3, though the defect has more electrons to lose. So a level may be missing where the Fermi level is low.", "Each charge's spin was chosen at a k-point that splits degenerate levels, and in PBEsol unless another came close there, so a higher one may be the true one. Only its likeliest places were calculated, so a lower one may have been missed. Only the nearest neighbours are listed, so longer bonds may be left out.", "The remaining notes are on the crystal's structure and ground state.", "The gap in r²SCAN is typically 20 to 30% too narrow, by our tests."], "caution": "Some of these results are doubtful; see the notes after them.", "structure": {"cell": {"a": 20.761, "b": 8.51, "c": 8.934, "beta": 107.73}, "sites": [["Ba", "4e", 0, 0.0321, 0.25], ["Ba", "8f", 0.2125, 0.0695, 0.7742], ["As", "8f", 0.0946, 0.4818, 0.6779], ["P", "8f", 0.1185, 0.2011, 0.0099], ["P", "8f", 0.1413, 0.3057, 0.4436], ["O", "8f", 0.0657, 0.2972, 0.3834], ["O", "8f", 0.0838, 0.07, 0.072], ["O", "8f", 0.0844, 0.3641, 0.0389], ["O", "8f", 0.1027, 0.1924, 0.8319], ["O", "8f", 0.163, 0.381, 0.6169], ["O", "8f", 0.1647, 0.4337, 0.339], ["O", "8f", 0.1823, 0.1588, 0.4561], ["O", "8f", 0.1945, 0.2054, 0.0928]], "relaxed_in": "r²SCAN", "starting_structure": "a guess, made by putting other elements into another crystal's structure, and relaxing or resizing it with learned potentials"}, "values": {"host_band_gap_eV": 6.17, "stable_charges": [3, 2, 1, 0, -1, -3], "further_charges_may_be_stable": true, "transition_levels": [{"charges": "+3/+2", "above_valence_band_eV": 2.49, "below_conduction_band_eV": 3.68}, {"charges": "+2/+1", "above_valence_band_eV": 2.51, "below_conduction_band_eV": 3.66}, {"charges": "+1/0", "above_valence_band_eV": 2.87, "below_conduction_band_eV": 3.3}, {"charges": "0/-1", "above_valence_band_eV": 3.27, "below_conduction_band_eV": 2.89}, {"charges": "-1/-3", "above_valence_band_eV": 3.9, "below_conduction_band_eV": 2.26}]}, "ground_state": {"method": "r²SCAN", "program": "our DFT code", "energy_above_hull_meV_per_atom": 0, "magnetic_order": "none"}, "notes_on_the_results": {"notes": ["VASP then ran HSE06 on seven of the defect's structures and on the perfect cell, with the atoms held. Those are the states that were stable in r²SCAN or might become so, and the hybrid hasn't tested any other charge. The valence-band top is the perfect cell's highest level, moved by r²SCAN's step from its k-point to the true top, and the gap of 6.2 eV is HSE06's by our DFT code.", "As the Fermi level rises through the gap, the defect's charge goes from +3 to +2, then +1, then 0, then −1, then −3. (+3/+2) lies 2.49 eV above the valence-band top and 3.68 eV below the conduction-band bottom. (+2/+1) lies 2.51 eV above the valence-band top and 3.66 eV below the conduction-band bottom. (+1/0) lies 2.87 eV above the valence-band top and 3.30 eV below the conduction-band bottom. (0/−1) lies 3.27 eV above the valence-band top and 2.89 eV below the conduction-band bottom. (−1/−3) lies 3.90 eV above the valence-band top and 2.26 eV below the conduction-band bottom. It takes more than one electron at once (negative U), and there the charge −2 lies 0.31 eV higher.", "Counting from the valence-band top, the study from r²SCAN's energies, in the same gap, has (+3/+2) at 2.44 eV; (+2/+1) at 2.46 eV; (+1/0) at 2.77 eV; (0/−1) at 3.25 eV; (−1/−3) at 3.82 eV.", "At a charge of +3, it has 3 O at 1.86 to 1.94 Å, and one O atom has moved 1.0 Å towards it. At a charge of +2, with one unpaired electron and 74% of the atoms' spin on one As, it has 2 O at 1.90 to 1.98 Å. At a charge of +1, it has 1 O at 1.95 Å and 1 As at 2.35 Å. At a charge of 0, with one unpaired electron and 77% of the atoms' spin on one As, it has 1 O at 1.93 Å, and one O atom has moved 1.0 Å away from it. At a charge of −1, it has 1 O at 1.90 Å.", "The charge +2 is stable by only 0.01 eV, which is within this method's error, so it may not be stable at all. HSE06 often makes so wide a gap too narrow, by a few tenths of an eV or, in the widest, by over 2 eV, so levels may lie further from one edge or both than is given, and one just inside the true gap may be missed."], "on_the_method": {"known_error": "This sort of defect wasn't checked systematically, but donors' levels deeper than 0.1 eV were 0.3 eV from measured ones on average, and anion vacancies' 0.5 eV."}}, "run_times": {"this_property": ["Our DFT code, r²SCAN single point (50 atoms, 15 k-points): 16 s on 16 vCPUs (Intel Xeon).", "Our DFT code, HSE06 single point with band energies (50 atoms, 9 k-points, bands at 3 k-points): 8.6 min on 16 vCPUs (Intel Xeon).", "Our DFT code, r²SCAN single point with band energies (50 atoms, 36 k-points, bands at 4 k-points): 11 s on 16 vCPUs (AMD EPYC).", "Our DFT code, r²SCAN DFPT Γ-point phonons, permittivity and Born charges with their ground state (50 atoms, 15 k-points, further k-points of its own for the field's response): 4.7 min on 16 vCPUs (Intel Xeon).", "pydefect, finite-size charge corrections, 35 runs: 2 to 3 s each on 4 vCPUs (AMD EPYC), summing to 90 s.", "Its runs, timed or not, include those on the perfect crystal, and the semilocal search for the defect's structures."]}}